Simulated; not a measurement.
{"formula": "KNaSmTaO5", "space_group": "P4/nmm", "property": "point defect", "of": {"defect": "K on Na's site"}, "method": {"name": "r²SCAN supercell at one k-point, searched from several starting structures in PBEsol, relaxed in VASP, given its energies by single points in our DFT code, corrected for its size, and set against HSE06's band edges", "program": "VASP 6.6.1 for the supercells' structures, with our DFT code for their energies, our DFT code for the band edges and the permittivity, and pydefect 0.10.1 for the correction", "known_error": "This sort of defect wasn't checked systematically, but donors' levels deeper than 0.1 eV were 0.4 eV from measured ones on average, and anion vacancies' 0.6 eV; formation energies were 0.5 eV off for Schottky and Frenkel pairs, nearly all in halides, and a like calculation of neutral oxygen vacancies was 0.8 eV off. All those tests but the oxygen vacancies' had VASP's energies for the supercells, and not our DFT code's. The cells weren't relaxed again in our DFT code, which would usually change the energies only slightly."}, "notes": ["Charges from +2 to −2 were calculated, in a supercell of 72 atoms whose images lie 11.4 Å apart. There, at one mean-value k-point, away from Γ, VASP relaxed 16 defect structures with PBEsol, and then, with r²SCAN, the best at each charge that the defect held. A relaxation stops, often at its first step in the second functional, once it is predicted to gain under 4 meV more in the first or 8 meV in the second, and that gain is counted. One that runs out of steps may have up to 50 meV left. The size correction (after Kumagai and Oba) uses a static permittivity of 12.2 to 12.8 by axis.", "O₂ is taken as no richer than at 1000 K and 1 bar, and all else is at 0 K.", "An electron that might trap itself beside it wasn't sought. This K has no valence electron left to give once the defect's charge is 0, so at +2 the further holes are on the host's atoms. Only the nearest neighbours are listed, so longer bonds may be left out. In such a compound of Ta, HSE06's gap may be too wide as well as too narrow, and the levels' depths err with it. The edges' error also passes into the formation energies of charged states, and of those with a shallow or localised carrier.", "The remaining notes are on the crystal's structure and ground state.", "Sm is calculated as trivalent, with its 4f electrons held in the core, so their moment and levels are left out. Its PAW file is pslibrary's, regenerated with an added f projector that was set by agreement with VASP.", "Sm's empty 4f level may really lie below the conduction band, and narrow the gap.", "The gap in r²SCAN is usually too narrow, unless a real 4f level lies inside it.", "The ground state's values with spin–orbit coupling are our DFT code's without it, plus the changes that VASP finds in r²SCAN, since our DFT code can't add it with our PAW files that hold 4f electrons in the core."], "caution": "Some of these results are doubtful; see the notes after them.", "values": {"host_band_gap_eV": 5.08, "stable_charges": [0], "further_charges_may_be_stable": true, "transition_levels": [], "formation_energy_with_fermi_level_at_valence_band_top_eV": {"0": 0.62}, "formation_energy_with_fermi_level_in_mid_gap_eV": 0.62, "growth_for_these_energies": {"favours_the_defect": "most", "chemical_potentials_from_elements_at_0_K_eV": {"K": -1.97, "Na": -2.29}, "in_equilibrium_with": ["solid K₃TaO₄ (structure by analogy)", "solid KTaO₃ from the Materials Project", "solid K₂Na₂Sm₄Ta₂O₁₃ from the Materials Project"]}, "opposite_growth": {"chemical_potentials_from_elements_at_0_K_eV": {"K": -2.24, "Na": -2.19}, "in_equilibrium_with": ["solid Na₃TaO₄ (structure by analogy)", "solid Sm₃TaO₇ from the Materials Project"], "adds_to_formation_energy_eV": 0.37}}, "structure": {"origin_choice": 2, "cell": {"a": 5.691, "c": 8.226}, "sites": [["K", "2a", 0.75, 0.25, 0], ["Na", "2c", 0.25, 0.25, 0.2411], ["Sm", "2b", 0.75, 0.25, 0.5], ["Ta", "2c", 0.25, 0.25, 0.7407], ["O", "2c", 0.25, 0.25, 0.9649], ["O", "8j", 0.0187, 0.0187, 0.6693]], "relaxed_in": "r²SCAN", "starting_structure": "a calculated one from the Materials Project"}, "ground_state": {"method": "r²SCAN", "program": "our DFT code", "energy_above_hull_meV_per_atom": 0, "magnetic_order_without_4f_moments": "none"}, "notes_on_the_results": {"notes": ["Aligned by the mean electrostatic potential, HSE06's valence-band top lies 0.71 eV below r²SCAN's, and its conduction-band bottom 0.31 eV above r²SCAN's, whose gap is 4.05 eV with the supercell's settings. These values leave out spin–orbit coupling, which hardly changes the ground state's gap. The 4f electrons of Sm are held in the core, so any band edge, level or trapping that they would bring is left out. Unless it is said below, a deep level stays put while those edges move, so its depth changes by that edge's shift.", "The formation energies and levels are from single points in our DFT code with r²SCAN, at the same k-point, on the structures that VASP relaxed: the perfect cell's and the defect's at charges of +2, +1 and 0, and also as the trapped hole distorts it. The elements' energies are our DFT code's too, as the chemical potentials are. The structures, the spins, the orbitals that decide which states count and the relaxation that follows a capture are VASP's. So are r²SCAN's own gap and band edges above, and the energy by which the perfect crystal traps a carrier, which therefore compares only roughly with the energies here. Our DFT code holds the 4f electrons of Sm in the core too, with an f projector that was set by agreement with VASP.", "The charges' crossing (+2/0) lies 0.56 eV above the valence-band top.", "At a charge of 0, it has 5 O at 2.36 to 2.46 Å, where Na had 5 O at 2.28 Å. At a charge of +2, it has 5 O at 2.47 to 2.69 Å, where Na had 5 O at 2.28 Å, and lies 0.4 Å off the site, and one O atom has moved 1.6 Å towards the defect's site, and two O have formed a bond of 1.51 Å. At a charge of +1 the defect has the localised hole. It is shared by two O, which close from 2.60 to 2.19 Å and hold 48% and 36% of its orbital.", "The following capture's numbers are only for information, and aren't settled, since the energy of one of its two charges isn't. At a charge of +1 the defect can capture an electron from the conduction-band bottom, which frees 4.17 eV. The atoms then move, by 7.6 amu^½ Å in mass-weighted distance, and give 2.18 eV to phonons, so the emission peaks at 1.99 eV. Of that relaxation, 0.40 eV is the correction for the cell's size, mostly for the ions' polarisation beyond it. The motion and its forces are only those within the cell. By the forces that set off that motion, the phonons' mean energy is 47 meV, and so the Huang–Rhys factor is 46. That makes the band 0.76 eV wide at half its height in the cold, and 0.89 eV at 300 K. The two states' parabolas cross 0.46 eV up, which is the classical barrier to capture without light. Any error in HSE06's gap passes into these energies.", "A hole traps itself beside it by 0.89 eV, and in the perfect crystal by 0.81 eV, both by VASP, so the defect hardly binds it, and the energy and levels at a charge of +1 aren't counted. Whether a charge more positive than 0 is stable isn't known, since that turns on an energy that this method can't give.", "These numbers aren't settled, and are only for information. With the Fermi level at the valence-band top, the formation energy came out at −0.49 eV at a charge of +2 and −0.28 eV at +1. A localised carrier's energy is from an orbital of the distorted cell without it, and moves with its band edge from r²SCAN to HSE06. Counted from the valence-band top, the runs put the level (+2/+1) at 0.21 eV and the level (+1/0) at 0.91 eV."]}, "run_times": {"this_property": ["Our DFT code, r²SCAN single point (18 atoms, 36 k-points): 11 s on 4 vCPUs (Intel Xeon).", "Our DFT code, HSE06 single point (18 atoms, 32 k-points): 41 s on 16 vCPUs (Intel Xeon).", "Our DFT code, r²SCAN single point with band energies (18 atoms, 64 k-points, bands at 4 k-points): 17 s on 4 vCPUs (Intel Xeon).", "Our DFT code, r²SCAN DFPT Γ-point phonons, permittivity and Born charges with their ground state (18 atoms, 36 k-points): 3.5 min on 16 vCPUs (AMD EPYC).", "pydefect, finite-size charge corrections, 19 runs: 2 to 4 s each on 4 vCPUs, summing to 46 s.", "Our DFT code, r²SCAN single point, 5 runs (72 atoms, 1 k-point): from 7 s to 13 s (spin-polarised, charged cell) on 16 vCPUs (Intel Xeon), summing to 45 s.", "Our DFT code, r²SCAN single point with band energies (18 atoms, 64 k-points, bands at 14 k-points): 5 s on 16 vCPUs (Intel Xeon).", "Its runs, timed or not, include those on the perfect crystal, and any on an element, but not those behind its hull of competing phases."]}}